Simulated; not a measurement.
{"material": "Hf0.5Zr0.5O2 with Sn on 12.5% of the cation sites, stress-free", "series": ["Hf0.5Zr0.5O2 with 4 X on cation sites, in a cell of 32 formula units, stress-free: the element X changes", "Hf0.5Zr0.5O2 with n Sn on cation sites, in a cell of 32 formula units, stress-free: the number n changes", "Fluorite oxides with 4 Sn on cation sites, in a cell of 32 formula units, stress-free: the host changes"], "method": "Plane-wave PAW DFT in our DFT code, with static nuclei, in a neutral periodic cell of 32 formula units, Hf14Zr14Sn4O64. Structures were searched with the learned potential PET-MAD, which also proposed the steps, and relaxed on r²SCAN+rVV10's forces at the k-point (¼, ¼, ¼). Values in r²SCAN, PBEsol and LDA are each relaxed again in that functional, on its own lattice, and HSE06's are single points on the r²SCAN+rVV10 structures. Energies, gaps and charges are taken on four k-points that include Γ, after a search for lower electronic states, which also tries spin in the main method, and in the others if the gap is narrow. A gap is between the last filled and the first empty level there, a defect's included. The smooth cutoff is centred at 570 eV, or 510 eV in HSE06. The cell's edges are free and its angles held, but for the monoclinic phase's own. The polar phase's long axis is a, its polar and spacer layers alternate along b, and its polar axis is c. Space groups are those of the pure oxides. Each phase was tested for a plateau by relaxing its atoms further, towards 0.001 eV/Å, and then its cell if they moved, and any fall of over 0.5 meV per formula unit was kept. The cations are in one fixed quasi-random arrangement. Coordinations are Hoppe's effective ones, with their weighted bond lengths. The search for the tetragonal phase leans against forms in which Hf and Zr lose their eighth bond, and of two searches for a sevenfold phase, one that keeps it whole is preferred to one that half collapses. Two cells' levels are lined up by the mean electrostatic potential at their O atoms. There is no vibrational, surface or interface energy.", "known_errors": ["The checks against measurements give mean differences, for r²SCAN+rVV10 unless another method is named. Our marks were set beforehand. A value's is in brackets, and changes between compositions or stresses have to be within 50% of their size, with 80% going the right way.", "The polar phase's lattice constants, against measured ones of HfO2 with Ce, Y or Zr and of ZrO2: 0.6% off on 16 values (mark 1%). This met our marks.", "The HSE06 gap, against a film of Hf0.5Zr0.5O2: 6% too high on 1 value (mark 10%). This met our marks.", "The tetragonal phase's energy over the monoclinic's at 0 K, against the heats of that change in hot HfO2 and ZrO2: 28% too high on 2 values (mark 30%); the change is 98% off. This missed our marks.", "Whether the dopants with which one lab found a high remanent polarisation (Y, La, Sr, Ba, Nd, Sm and Er) favour polar over monoclinic HfO2, at 6.25%, more than those with a low one (Al, Ga, In, Mg, Co and Ni): 42 of 42 pairs go the right way. This met our marks. The order within either group wasn't tested.", "Which way HfO2's phases move with more Y, Sr, Ba, Mg or Ce, against experiment: 5 of 6 go the right way. This met our marks. The wrong one is Mg's.", "Other dopants weren't checked, nor the effects of vacancies or strain.", "VASP's r²SCAN+rVV10 differs by 6% on 23 energies (of 36 meV per formula unit on average).", "In undoped crystals, on 33 energies (of 47 meV per formula unit on average), the differences from the RPA are 6% for r²SCAN+rVV10, 33% for r²SCAN, 13% for PBEsol, 35% for LDA and 50% for HSE06.", "A doped cell's stress-free phases are searched twice, the second time harder. So a lower form may remain.", "Another quasi-random arrangement of the dopants changed 84 energies between phases by 24% on average, and 28 meV per formula unit at most."], "doubts": ["Some of these results are doubtful; see the notes after them."], "energy_over_the_polar_phase_meV_per_formula_unit": {"monoclinic (P2₁/c)": {"r²SCAN+rVV10": -28.6, "r²SCAN": -44.4, "PBEsol": -44.7, "LDA": -32.8, "HSE06": -55.1, "methods_agree_on_the_sign": "yes"}, "antipolar orthorhombic (Pbca)": {"r²SCAN+rVV10": -13.2, "r²SCAN": -6.9, "PBEsol": -10.6, "LDA": -13.8, "HSE06": -3.2, "methods_agree_on_the_sign": "yes"}, "tetragonal (P4₂/nmc)": {"r²SCAN+rVV10": 44.1, "r²SCAN": 41.9, "PBEsol": 40.4, "LDA": 37.1, "HSE06": 37.1, "methods_agree_on_the_sign": "yes"}, "non-polar orthorhombic (Pbcn)": {"r²SCAN+rVV10": 38.9, "r²SCAN": 0.8, "PBEsol": 41.4, "HSE06": -27.8, "methods_agree_on_the_sign": "no among these, but there is no value in LDA"}}, "lowest_of_these": {"r²SCAN+rVV10": "monoclinic", "r²SCAN": "monoclinic", "PBEsol": "monoclinic", "LDA": "monoclinic", "HSE06": "monoclinic"}, "r²SCAN+rVV10_over_the_polar_phase_in_two_other_quasi_random_arrangements_searched_once_meV_per_formula_unit": [{"monoclinic": -30.8, "antipolar": -12.5, "tetragonal": 38.7, "Pbcn": 38.5}, {"monoclinic": -29.5, "antipolar": -12.8, "tetragonal": 38.5, "Pbcn": 38.1}], "changes": {"from": "Hf0.5Zr0.5O2, stress-free", "the monoclinic (P2₁/c) phase's energy over the polar phase's, in meV per formula unit": {"r²SCAN+rVV10": 10.3, "r²SCAN": 11.3, "PBEsol": 11.7, "LDA": 11.4, "HSE06": 10.5, "methods_agree_on_the_sign": "yes"}, "the antipolar orthorhombic (Pbca) phase's energy over the polar phase's, in meV per formula unit": {"r²SCAN+rVV10": 3.6, "r²SCAN": 6.1, "PBEsol": 3.4, "LDA": 2.1, "HSE06": 7.3, "methods_agree_on_the_sign": "yes"}, "the tetragonal (P4₂/nmc) phase's energy over the polar phase's, in meV per formula unit": {"r²SCAN+rVV10": -9.8, "r²SCAN": -14.5, "PBEsol": -10.1, "LDA": -2.1, "HSE06": -17.1, "methods_agree_on_the_sign": "yes"}, "the non-polar orthorhombic (Pbcn) phase's energy over the polar phase's, in meV per formula unit": {"r²SCAN+rVV10": -49.4, "r²SCAN": -45.7, "PBEsol": -44.1, "HSE06": -47.3, "methods_agree_on_the_sign": "yes among these, but there is no value in LDA"}, "the polar phase's gap, in eV": {"r²SCAN+rVV10": -0.29, "r²SCAN": -0.28, "PBEsol": -0.41, "LDA": -0.39, "HSE06": -0.32, "methods_agree_on_the_sign": "yes"}, "the polar phase's last filled and first empty levels, in eV": {"HSE06": [0.0, -0.32]}}, "phases": {"polar orthorhombic (Pca2₁)": {"search": "PET-MAD relaxed 51 starts, of which 51 kept this phase, and r²SCAN+rVV10 refined 2.", "r²SCAN+rVV10": {"a_b_c_A": [5.263, 5.032, 5.068], "volume_per_cation_site_A3": 33.55, "by_element": {"Sn": {"coordination": 6.4, "bond_A": 2.109, "bader_charge_e": 2.6}, "Hf": {"coordination": 6.7, "bond_A": 2.131, "bader_charge_e": 2.73}, "Zr": {"coordination": 6.7, "bond_A": 2.145, "bader_charge_e": 2.69}, "O": {"coordination": 3.4, "bond_A": 2.133, "bader_charge_e": -1.35}}, "mean_anion_shifts_from_fluorite_A": {"tetragonal_along_a": 0.363, "polar_along_c": 0.27, "antipolar_along_c": 0.284}, "rms_shift_from_the_pure_phase_A": 0.05}, "r²SCAN": {"a_b_c_A": [5.292, 5.042, 5.086]}, "PBEsol": {"a_b_c_A": [5.257, 5.031, 5.064]}, "LDA": {"a_b_c_A": [5.206, 4.994, 5.02]}, "gap_eV": {"r²SCAN+rVV10": 4.29, "r²SCAN": 4.3, "PBEsol": 3.62, "LDA": 3.66, "HSE06": 5.4}}, "monoclinic (P2₁/c)": {"search": "PET-MAD relaxed 51 starts, of which 51 kept this phase, and r²SCAN+rVV10 refined 2.", "r²SCAN+rVV10": {"a_b_c_A": [5.293, 5.11, 5.188], "angles_deg": [90.0, 90.0, 98.8], "volume_per_cation_site_A3": 34.67, "by_element": {"Sn": {"coordination": 6.5, "bond_A": 2.113, "bader_charge_e": 2.6}, "Hf": {"coordination": 6.7, "bond_A": 2.127, "bader_charge_e": 2.72}, "Zr": {"coordination": 6.7, "bond_A": 2.138, "bader_charge_e": 2.69}, "O": {"coordination": 3.4, "bond_A": 2.132, "bader_charge_e": -1.35}}}, "r²SCAN": {"a_b_c_A": [5.335, 5.134, 5.178], "angles_deg": [90.0, 90.0, 98.9]}, "PBEsol": {"a_b_c_A": [5.299, 5.114, 5.181], "angles_deg": [90.0, 90.0, 99.2]}, "LDA": {"a_b_c_A": [5.238, 5.066, 5.152], "angles_deg": [90.0, 90.0, 99.1]}, "gap_eV": {"r²SCAN+rVV10": 4.05, "r²SCAN": 4.05, "PBEsol": 3.4, "LDA": 3.45, "HSE06": 5.13}, "last_filled_and_first_empty_levels'_shifts_from_the_polar_phase_eV": {"HSE06": [0.05, -0.21]}}, "antipolar orthorhombic (Pbca)": {"search": "PET-MAD relaxed 51 starts, of which 51 kept this phase, and r²SCAN+rVV10 refined 2.", "r²SCAN+rVV10": {"a_b_c_A": [5.232, 5.01, 5.063], "volume_per_cation_site_A3": 33.18, "by_element": {"Sn": {"coordination": 6.9, "bond_A": 2.13, "bader_charge_e": 2.6}, "Hf": {"coordination": 6.9, "bond_A": 2.135, "bader_charge_e": 2.73}, "Zr": {"coordination": 6.8, "bond_A": 2.148, "bader_charge_e": 2.69}, "O": {"coordination": 3.5, "bond_A": 2.138, "bader_charge_e": -1.35}}}, "r²SCAN": {"a_b_c_A": [5.242, 5.024, 5.078]}, "PBEsol": {"a_b_c_A": [5.229, 5.008, 5.061]}, "LDA": {"a_b_c_A": [5.19, 4.969, 5.018]}, "gap_eV": {"r²SCAN+rVV10": 4.32, "r²SCAN": 4.28, "PBEsol": 3.66, "LDA": 3.73, "HSE06": 5.43}, "last_filled_and_first_empty_levels'_shifts_from_the_polar_phase_eV": {"HSE06": [-0.11, -0.08]}}, "tetragonal (P4₂/nmc)": {"search": "PET-MAD relaxed 59 starts, of which 52 kept this phase, and r²SCAN+rVV10 refined 3.", "r²SCAN+rVV10": {"a_b_c_A": [5.24, 5.074, 5.07], "volume_per_cation_site_A3": 33.71, "by_element": {"Sn": {"coordination": 5.7, "bond_A": 2.065, "bader_charge_e": 2.59}, "Hf": {"coordination": 6.4, "bond_A": 2.128, "bader_charge_e": 2.74}, "Zr": {"coordination": 6.3, "bond_A": 2.139, "bader_charge_e": 2.7}, "O": {"coordination": 3.1, "bond_A": 2.125, "bader_charge_e": -1.35}}, "rms_shift_from_the_pure_phase_A": 0.19, "share_of_Hf_and_Zr_with_eight_bonds_of_those_that_vacancies_allow": 0.82}, "r²SCAN": {"a_b_c_A": [5.269, 5.086, 5.085]}, "PBEsol": {"a_b_c_A": [5.226, 5.072, 5.068]}, "LDA": {"a_b_c_A": [5.151, 5.027, 5.024]}, "gap_eV": {"r²SCAN+rVV10": 4.45, "r²SCAN": 4.45, "PBEsol": 3.71, "LDA": 3.78, "HSE06": 5.54}, "last_filled_and_first_empty_levels'_shifts_from_the_polar_phase_eV": {"HSE06": [-0.08, 0.06]}}, "non-polar orthorhombic (Pbcn)": {"search": "PET-MAD relaxed 51 starts, of which 51 kept this phase, and r²SCAN+rVV10 refined 2.", "r²SCAN+rVV10": {"a_b_c_A": [5.683, 4.936, 5.199], "volume_per_cation_site_A3": 36.46, "by_element": {"Sn": {"coordination": 5.9, "bond_A": 2.065, "bader_charge_e": 2.62}, "Hf": {"coordination": 5.8, "bond_A": 2.08, "bader_charge_e": 2.74}, "Zr": {"coordination": 5.8, "bond_A": 2.096, "bader_charge_e": 2.71}, "O": {"coordination": 2.9, "bond_A": 2.085, "bader_charge_e": -1.35}}}, "r²SCAN": {"a_b_c_A": [5.725, 4.931, 5.223]}, "PBEsol": {"a_b_c_A": [5.69, 4.934, 5.196]}, "gap_eV": {"r²SCAN+rVV10": 4.67, "r²SCAN": 4.62, "PBEsol": 3.98, "HSE06": 5.79}, "last_filled_and_first_empty_levels'_shifts_from_the_polar_phase_eV": {"HSE06": [-0.37, 0.02]}}}, "r²SCAN+rVV10_structure_of_the_polar_phase": {"cell_A": [[10.526, 0.0, 0.0], [0.0, 10.063, 0.0], [0.0, 0.0, 10.135]], "fractional_positions": {"Sn": "0.0201 0.0066 0.0053; 0.2286 0.5062 0.2559; 0.5221 0.5049 0.5063; 0.4824 0.7426 0.7510", "Hf": "0.0166 0.0096 0.4980; 0.9826 0.2389 0.7490; 0.0129 0.5081 0.5017; 0.9829 0.7411 0.2511; 0.2664 0.2424 0.5012; 0.2654 0.7410 0.4963; 0.4856 0.2463 0.2518; 0.4834 0.2402 0.7507; 0.5166 0.5102 0.9970; 0.4832 0.7392 0.2466; 0.7335 0.0084 0.7509; 0.7656 0.2419 0.9978; 0.7657 0.2387 0.4995; 0.7659 0.7451 0.0001", "Zr": "0.9845 0.2411 0.2497; 0.0152 0.5098 0.9987; 0.9855 0.7445 0.7494; 0.2375 0.0088 0.2509; 0.2342 0.0082 0.7494; 0.2657 0.2452 0.0005; 0.2335 0.5072 0.7463; 0.2659 0.7395 0.9986; 0.5143 0.0100 0.0009; 0.5146 0.0070 0.4986; 0.7336 0.0086 0.2473; 0.7334 0.5082 0.2483; 0.7379 0.5077 0.7510; 0.7648 0.7432 0.5002", "O": "0.1348 0.1422 0.1252; 0.1168 0.1460 0.3763; 0.1335 0.1462 0.6254; 0.1117 0.1431 0.8760; 0.0669 0.4096 0.1801; 0.1813 0.4100 0.4345; 0.0641 0.4096 0.6803; 0.1841 0.4118 0.9284; 0.1364 0.6432 0.1275; 0.1115 0.6434 0.3764; 0.1353 0.6444 0.6235; 0.1160 0.6450 0.8750; 0.0668 0.9085 0.1828; 0.1839 0.9109 0.4306; 0.0669 0.9112 0.6767; 0.1824 0.9101 0.9298; 0.3862 0.1123 0.1272; 0.3667 0.1105 0.3762; 0.3838 0.1058 0.6254; 0.3640 0.1086 0.8756; 0.3164 0.3440 0.1825; 0.4326 0.3441 0.4316; 0.3164 0.3388 0.6801; 0.4340 0.3422 0.9288; 0.3892 0.6099 0.1168; 0.3569 0.6105 0.3637; 0.3887 0.6066 0.6155; 0.3682 0.6068 0.8677; 0.3186 0.8434 0.1757; 0.4315 0.8402 0.4257; 0.3165 0.8375 0.6779; 0.4321 0.8436 0.9263; 0.6353 0.1476 0.1253; 0.6158 0.1453 0.3752; 0.6339 0.1423 0.6257; 0.6143 0.1462 0.8753; 0.5663 0.4114 0.1771; 0.6828 0.4074 0.4297; 0.5670 0.4076 0.6839; 0.6853 0.4133 0.9318; 0.6358 0.6463 0.1236; 0.6097 0.6409 0.3745; 0.6370 0.6396 0.6237; 0.6150 0.6487 0.8723; 0.5660 0.9104 0.1798; 0.6829 0.9099 0.4282; 0.5675 0.9068 0.6792; 0.6838 0.9129 0.9312; 0.8860 0.1049 0.1188; 0.8663 0.1056 0.3729; 0.8840 0.1041 0.6223; 0.8611 0.1109 0.8703; 0.8171 0.3389 0.1782; 0.9309 0.3408 0.4298; 0.8162 0.3385 0.6776; 0.9326 0.3426 0.9271; 0.8849 0.6072 0.1254; 0.8637 0.6066 0.3760; 0.8861 0.6066 0.6263; 0.8656 0.6113 0.8764; 0.8163 0.8395 0.1804; 0.9342 0.8413 0.4297; 0.8163 0.8408 0.6808; 0.9328 0.8448 0.9313"}}, "notes_on_the_results": {"doubts": ["In LDA, the Pbcn phase relaxed to a structure nearer to the polar phase. It ended 0.04 Å rms from the pure polar phase, with 0 atoms over 0.7 Å from its sites, and 2% of the way to another variant of it."]}, "run_times": ["one phase's search with PET-MAD, and its r²SCAN+rVV10 relaxations in our DFT code, 20 runs (96 atoms): 138 to 697 s each on 8 vCPUs (AMD EPYC, Intel Xeon).", "tighter r²SCAN+rVV10 relaxations of the phases in our DFT code, 15 runs (96 atoms): 44 to 405 s each on 8 vCPUs (AMD EPYC, Intel Xeon).", "r²SCAN+rVV10 single points in our DFT code, with a search for lower electronic states and Bader charges (96 atoms): 2,367 s on 16 vCPUs (Intel Xeon).", "the phases, bands and saddle relaxed again in r²SCAN, in our DFT code, with steps from PET-MAD (96 atoms): 3,303 s on 8 vCPUs (Intel Xeon).", "tighter r²SCAN relaxations of the phases in our DFT code (96 atoms): 250 s on 8 vCPUs (AMD EPYC).", "r²SCAN single points in our DFT code, with a search for lower electronic states (96 atoms): 1,027 s on 16 vCPUs (AMD EPYC 9755).", "the phases, bands and saddle relaxed again in PBEsol, in our DFT code, with steps from PET-MAD (96 atoms): 3,131 s on 8 vCPUs (Intel Xeon).", "tighter PBEsol relaxations of the phases in our DFT code (96 atoms): 265 s on 8 vCPUs (Intel Xeon).", "PBEsol single points in our DFT code, with a search for lower electronic states (96 atoms): 121 s on 16 vCPUs (AMD EPYC).", "the phases, bands and saddle relaxed again in LDA, in our DFT code, with steps from PET-MAD (96 atoms): 1,920 s on 8 vCPUs (Intel Xeon).", "tighter LDA relaxations of the phases in our DFT code (96 atoms): 164 s on 8 vCPUs (AMD EPYC).", "LDA single points in our DFT code, with a search for lower electronic states (96 atoms): 84 s on 16 vCPUs (AMD EPYC).", "HSE06 single points in our DFT code, with a search for lower electronic states (96 atoms): 2,280 s on 16 vCPUs (AMD EPYC).", "r²SCAN+rVV10 single points in our DFT code, with a search for lower electronic states, 2 runs (96 atoms): 178 to 197 s each on 16 vCPUs (Intel Xeon 6975P-C).", "HSE06 single points in our DFT code, with a search for lower electronic states (96 atoms): 101 s on one H100."]}